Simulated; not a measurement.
{"material": "amorphous Sn₆₈In₃₂ oxide", "family": "amorphous oxide semiconductors", "design": {"base": "Sn", "second": "In", "second_percent": 32, "third": null, "third_percent": 0, "fourth": null, "fourth_percent": 0}, "nominal_atomic_percent": {"In": 11.27, "O": 64.79, "Sn": 23.94}, "method": "One cell of this glass, which learned potentials quenched from the melt and DFT then relaxed. One cell's values scatter about the glass's. Springs kept the hot anions from pairing. So fast a quench leaves more disorder than a real glass has, and the composition may really crystallise or unmix. VASP then calculated the cells in r²SCAN+rVV10 at one k-point, without spin. A cell counts as relaxed if no force is over 0.15 eV/Å. A learned potential proposes how the ions follow a strain or a field, and directions in which it slides are pinned. That can leave one cell's modulus a fifth too high. The moduli are Voigt's averages, an upper bound. Neighbours are counted within 1.32 times the cation's usual distance to its three nearest anions, and their means are over the cations. The mean bond length averages each kind of bond's median. The formation energy is from the elements' crystals and molecules, whose runs had their own cutoff and k-meshes, with no correction. The electrons' responses are plain r²SCAN's. ε∞ is from our DFT code, by perturbation theory on a 3×3×3 mesh, with the cells as VASP had relaxed them. The ions' part of κ is VASP's, with Born charges from a finite field at one k-point. The spectrum is VASP's, of independent electrons on a 3×3×3 mesh, with the empty bands raised by HSE06's shift. Tauc's line is fitted where α is 30,000 to 200,000 per cm, and no gap is given where it ends well below the cells' lowest transitions. The index is at 633 nm, from our DFT code's ε∞, with that spectrum's dispersion.", "check_against_measurements": {"summary": "Against measurements on dense films and bulk glasses of oxides and oxynitrides, this method's mean error, and its root-mean-square error in a change, were: density 1% low and 5% (45 cases); Young's modulus 18% low and 21% (29 cases); index 1% high and 3% (34 cases); dielectric constant κ 3% low and 37% (76 cases); Tauc gap 13% low and 23% (31 cases, and 1 with no value). Over amorphous materials of all sorts, they were 1% high and 2% for 50 bond lengths, and 1% high and 13% for 53 coordination numbers. No formation energy or thermal conductivity was compared. Those cases had ε∞ from VASP's finite field at one k-point, so the index and κ with our DFT code's ε∞ haven't been compared with measurements.", "properties": {"density": {"bar": "met", "least_change_taken_as_resolved": "12%"}, "Young's modulus": {"bar": "missed, with an error in a change of 21% (23% among films), against a bar of 11% and 64% for predicting no change", "least_change_taken_as_resolved": "26%"}, "refractive index": {"bar": "missed, with an error in a change of 4.1% among films, against a bar of 3.5% and 19% for predicting no change", "least_change_taken_as_resolved": "7%"}, "dielectric constant κ": {"bar": "missed, with an error in a change of 37% (45% among films), against a bar of 15% and 90% for predicting no change", "least_change_taken_as_resolved": "57%"}, "mean bond length": {"bar": "missed, with an error in a change of 2.7% among films, against a bar of 2% and 22% for predicting no change", "least_change_taken_as_resolved": "4%"}, "mean coordination number": {"bar": "missed, with an error in a change of 13% (15% among films), against a bar of 10% and 69% for predicting no change", "least_change_taken_as_resolved": "17%"}}}, "atoms_in_the_cell": {"In": 10, "O": 63, "Sn": 24}, "density_g_per_cm3": 6.528, "youngs_modulus_gpa": 121.099, "mean_coordination": 5.735, "mean_bond_length_angstrom": 2.09, "formation_energy_ev_per_atom": -1.741, "static_dielectric_constant": 15.202, "refractive_index": 2.142, "bulk_modulus_gpa": 109.429, "shear_modulus_gpa": 46.026, "electronic_dielectric_constant": 4.314, "hse06_gap_between_levels_at_gamma_ev": 2.164, "failures": [], "structure_from_the_learned_potential": {"cubic_cell_side_angstrom": 10.862, "positions_angstrom": {"In": [[5.693, 6.12, 10.122], [0.978, 8.883, 7.343], [2.995, 9.811, 3.242], [10.561, 6.327, 10.359], [2.21, 5.849, 8.478], [1.756, 8.966, 10.667], [2.085, 2.745, 3.101], [9.375, 0.284, 7.101], [3.493, 7.452, 5.834], [8.3, 3.057, 10.361]], "O": [[6.077, 7.699, 8.66], [6.702, 9.672, 2.107], [1.717, 7.487, 1.462], [0.996, 7.586, 9.235], [5.931, 1.125, 5.444], [2.179, 4.719, 2.163], [0.95, 9.723, 3.21], [2.602, 9.433, 5.783], [1.507, 3.917, 4.806], [1.415, 0.214, 10.552], [9.487, 4.044, 8.738], [3.74, 8.292, 10.574], [2.33, 6.788, 4.166], [2.614, 9.919, 8.516], [7.48, 9.515, 5.164], [4.753, 10.092, 4.286], [10.637, 9.278, 0.616], [6.553, 1.751, 8.103], [10.694, 10.216, 8.467], [8.515, 7.476, 6.654], [5.596, 7.541, 5.699], [5.484, 10.106, 10.111], [8.819, 6.622, 9.339], [8.888, 1.236, 9.205], [9.584, 6.947, 1.228], [10.5, 7.02, 4.102], [5.014, 3.333, 7.002], [1.315, 4.989, 10.199], [0.616, 2.162, 8.882], [4.867, 3.463, 1.003], [6.781, 3.733, 4.506], [2.411, 0.814, 4.248], [2.621, 2.302, 1.11], [5.123, 9.887, 7.204], [4.168, 5.414, 5.737], [3.983, 3.001, 4.108], [3.881, 1.717, 9.688], [6.722, 4.359, 9.641], [10.16, 4.912, 6.321], [8.343, 10.08, 10.732], [9.717, 1.826, 0.663], [8.38, 0.839, 3.766], [1.831, 4.127, 7.304], [8.824, 2.268, 6.492], [7.792, 10.014, 7.886], [6.536, 7.546, 0.601], [7.137, 4.868, 6.732], [3.54, 7.308, 7.925], [9.154, 8.951, 2.896], [7.67, 6.552, 4.058], [4.058, 5.937, 0.629], [1.303, 6.908, 6.656], [3.811, 10.521, 1.384], [4.176, 8.152, 2.627], [3.941, 4.549, 9.367], [3.062, 1.547, 6.944], [5.725, 1.442, 2.538], [0.311, 1.338, 6.315], [6.388, 1.749, 10.617], [10.319, 9.691, 5.666], [0.048, 1.872, 3.315], [7.794, 3.444, 1.774], [5.161, 5.438, 3.166]], "Sn": [[0.46, 0.3, 4.591], [8.707, 5.644, 7.649], [4.542, 1.431, 0.807], [5.689, 3.471, 2.852], [8.791, 8.037, 4.683], [6.772, 8.611, 6.915], [0.79, 5.747, 5.13], [6.571, 10.846, 3.814], [2.941, 4.223, 0.337], [9.08, 2.125, 2.511], [4.383, 8.898, 8.788], [6.146, 5.711, 5.009], [8.231, 8.525, 1.117], [3.306, 3.604, 5.949], [5.126, 8.97, 1.044], [5.284, 3.046, 8.993], [7.094, 0.233, 9.425], [2.178, 1.01, 8.807], [3.356, 6.343, 2.477], [10.239, 0.152, 10.365], [6.877, 2.718, 6.289], [0.079, 8.098, 2.371], [10.731, 3.139, 7.293], [4.034, 0.17, 5.884]]}}, "structure_relaxed_by_dft": {"cubic_cell_side_angstrom": 10.839, "positions_angstrom": {"In": [[5.678, 6.106, 10.096], [0.984, 8.855, 7.337], [2.986, 9.762, 3.247], [10.531, 6.317, 10.321], [2.216, 5.835, 8.464], [1.77, 8.958, 10.655], [2.083, 2.727, 3.094], [9.348, 0.282, 7.081], [3.492, 7.442, 5.807], [8.282, 3.052, 10.333]], "O": [[6.061, 7.673, 8.633], [6.688, 9.653, 2.101], [1.734, 7.483, 1.471], [1.0, 7.576, 9.223], [5.912, 1.132, 5.427], [2.164, 4.698, 2.159], [0.941, 9.699, 3.203], [2.585, 9.418, 5.774], [1.493, 3.903, 4.788], [1.412, 0.226, 10.536], [9.472, 4.052, 8.734], [3.741, 8.252, 10.548], [2.318, 6.776, 4.152], [2.615, 9.904, 8.501], [7.468, 9.507, 5.158], [4.746, 10.052, 4.283], [10.624, 9.255, 0.616], [6.543, 1.742, 8.083], [10.679, 10.202, 8.448], [8.5, 7.458, 6.639], [5.59, 7.532, 5.68], [5.468, 10.084, 10.096], [8.785, 6.637, 9.319], [8.876, 1.239, 9.187], [9.564, 6.924, 1.226], [10.474, 6.987, 4.079], [5.0, 3.33, 6.987], [1.301, 4.974, 10.183], [0.607, 2.174, 8.871], [4.848, 3.445, 0.99], [6.779, 3.727, 4.488], [2.406, 0.811, 4.247], [2.606, 2.277, 1.1], [5.113, 9.876, 7.187], [4.157, 5.407, 5.709], [3.978, 2.993, 4.087], [3.874, 1.7, 9.658], [6.71, 4.352, 9.605], [10.126, 4.904, 6.303], [8.331, 10.046, 10.709], [9.69, 1.813, 0.68], [8.37, 0.837, 3.763], [1.822, 4.121, 7.286], [8.81, 2.273, 6.48], [7.777, 9.992, 7.875], [6.526, 7.51, 0.607], [7.11, 4.866, 6.719], [3.526, 7.306, 7.896], [9.135, 8.945, 2.887], [7.663, 6.565, 4.032], [4.045, 5.91, 0.619], [1.286, 6.885, 6.649], [3.786, 10.479, 1.382], [4.184, 8.117, 2.636], [3.912, 4.521, 9.336], [3.053, 1.554, 6.933], [5.705, 1.428, 2.531], [0.317, 1.329, 6.303], [6.376, 1.743, 10.602], [10.285, 9.65, 5.648], [0.045, 1.883, 3.323], [7.771, 3.455, 1.78], [5.156, 5.425, 3.144]], "Sn": [[0.453, 0.292, 4.581], [8.676, 5.635, 7.641], [4.529, 1.409, 0.8], [5.685, 3.461, 2.834], [8.794, 8.038, 4.681], [6.763, 8.595, 6.899], [0.787, 5.734, 5.119], [6.557, 10.82, 3.809], [2.922, 4.198, 0.333], [9.059, 2.143, 2.522], [4.376, 8.883, 8.768], [6.145, 5.708, 4.978], [8.207, 8.498, 1.124], [3.298, 3.599, 5.93], [5.114, 8.937, 1.049], [5.27, 3.036, 8.97], [7.083, 0.232, 9.412], [2.162, 1.015, 8.784], [3.349, 6.316, 2.47], [10.218, 0.152, 10.346], [6.862, 2.72, 6.274], [0.08, 8.074, 2.361], [10.704, 3.14, 7.274], [4.023, 0.18, 5.867]]}}, "run_times": ["r²SCAN response to a field in our DFT code, 4 runs (97 to 102 atoms): 28 to 34 s each on one H100."]}